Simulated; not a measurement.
{"formula": "Ag2CdSiTe2Se2", "space_group": "Fmm2", "property": "Seebeck coefficient against doping and temperature", "of": {"carriers": "electrons"}, "method": {"name": "Boltzmann equation at a constant relaxation time, on HSE06's bands with spin–orbit coupling, as our own script fitted them to its levels and r²SCAN's", "program": "The DFT code and BoltzTraP2 26.3.1", "known_error": "In our tests on 16 doped crystals with gaps under 1 eV in r²SCAN, it missed 66 measured coefficients by 20 μV/K in the median, and nine in ten by under 70."}, "notes": ["BoltzTraP2 interpolated the bands from 320 k-points that symmetry leaves distinct, and misses further points near the edges by about 1 meV.", "Each mass is that of one parabolic band with as many electrons and the same conductivity or Seebeck coefficient. Those are of the electrons alone, and count the undoped crystal's own among them.", "The values without an axis are for grains of all orientations side by side.", "While one sign of carrier conducts, the coefficient depends on how the relaxation time changes with energy, and not on its length. The second set of values has scattering in proportion to the density of states, which in doped crystals missed measurements by more, nearly always falling short, and sometimes had the wrong sign.", "Doping only moves the Fermi level in the static crystal's bands, which is crude at 10²¹ per cm³. Phonon drag and polarons are left out, and whether the crystal can be so doped or so heated isn't calculated.", "The remaining notes are on the crystal's structure and ground state.", "r²SCAN+rVV10 puts Cu's and Ag's filled d levels too high, so such a compound's gap is typically 0.6 to 1.1 eV too narrow, and can close."], "caution": "Some of these results are doubtful; see the notes after them.", "structure": {"cell": {"a": 8.439, "b": 8.712, "c": 12.215}, "sites": [["Ag", "8b", 0.25, 0.25, 0], ["Cd", "4a", 0, 0, 0.2311], ["Si", "4a", 0, 0, 0.7289], ["Te", "8c", 0, 0.2275, 0.8553], ["Se", "8d", 0.2205, 0, 0.6175]], "relaxed_in": "r²SCAN+rVV10", "starting_structure": "a calculated one from the Open Quantum Materials Database"}, "values": {"net_doping_per_cm3": [1e+18, 1e+19, 1e+20, 1e+21], "seebeck_coefficient_microvolt_per_K": {"300 K": [-236, -84, -39, null], "600 K": [-330, -154, -74, null], "900 K": [-392, -215, -110, null]}, "seebeck_coefficient_with_scattering_by_density_of_states_microvolt_per_K": {"300 K": [-187, -47, 12, null], "600 K": [-269, -94, 11, null], "900 K": [-319, -134, -3, null]}, "seebeck_coefficient_by_axis_microvolt_per_K": {"a": {"300 K": [-237, -85, -46, null], "600 K": [-332, -157, -87, null], "900 K": [-395, -226, -127, null]}, "b": {"300 K": [-238, -83, -33, null], "600 K": [-328, -150, -64, null], "900 K": [-389, -207, -95, null]}, "c": {"300 K": [-235, -85, -35, null], "600 K": [-329, -153, -68, null], "900 K": [-393, -212, -100, null]}}, "conductivity_over_relaxation_time_1e18_per_ohm_m_s": {"300 K": [0.2, 1.8, 12, null], "600 K": [0.18, 1.7, 11, null], "900 K": [0.16, 1.5, 11, null]}, "conductivity_over_relaxation_time_by_axis_1e18_per_ohm_m_s": {"a": {"300 K": [0.21, 1.9, 14, null], "600 K": [0.19, 1.8, 14, null], "900 K": [0.17, 1.6, 13, null]}, "b": {"300 K": [0.2, 1.8, 11, null], "600 K": [0.18, 1.7, 10, null], "900 K": [0.16, 1.5, 9.6, null]}, "c": {"300 K": [0.18, 1.7, 10, null], "600 K": [0.17, 1.5, 10, null], "900 K": [0.15, 1.4, 9.5, null]}}, "undoped_seebeck_coefficient_microvolt_per_K": {"600 K": -448, "900 K": -298}, "undoped_seebeck_coefficient_with_scattering_by_density_of_states_microvolt_per_K": {"600 K": -755, "900 K": -494}, "undoped_seebeck_coefficient_by_axis_microvolt_per_K": {"a": {"600 K": -123, "900 K": -60}, "b": {"600 K": -682, "900 K": -485}, "c": {"600 K": -730, "900 K": -504}}, "undoped_conductivity_over_relaxation_time_1e18_per_ohm_m_s": {"600 K": 0.00064, "900 K": 0.023}, "undoped_conductivity_over_relaxation_time_by_axis_1e18_per_ohm_m_s": {"a": {"600 K": 0.00084, "900 K": 0.031}, "b": {"600 K": 0.00056, "900 K": 0.02}, "c": {"600 K": 0.0005, "900 K": 0.018}}, "undoped_carriers_of_each_sign_per_cm3": {"600 K": 2800000000000000.0, "900 K": 1.2e+17}, "fermi_level_above_the_conduction_band_bottom_eV": {"300 K": [0.0, 0.11, 0.4, null], "600 K": [-0.07, 0.09, 0.38, null], "900 K": [-0.16, 0.05, 0.35, null]}, "conductivity_mass_in_electron_masses": {"300 K": [0.14, 0.16, 0.24, null], "600 K": [0.16, 0.17, 0.25, null], "900 K": [0.18, 0.19, 0.26, null]}, "seebeck_mass_in_electron_masses": {"300 K": [0.13, 0.14, 0.28, null], "600 K": [0.14, 0.15, 0.28, null], "900 K": [0.16, 0.17, 0.29, null]}, "highest_power_factor_over_relaxation_time_1e10_W_per_m_K2_s": {"300 K": 2.0, "600 K": 7.6, "900 K": 16}, "doping_at_that_power_factor_per_cm3": {"300 K": 2e+20, "600 K": 2e+20, "900 K": 2e+20}, "seebeck_coefficient_at_that_power_factor_microvolt_per_K": {"300 K": -33, "600 K": -62, "900 K": -89}, "with_a_coefficient_of_at_least_100_microvolt_per_K": {"highest_power_factor_over_relaxation_time_1e10_W_per_m_K2_s": {"300 K": 1.4, "600 K": 4.1, "900 K": 15}, "doping_at_that_power_factor_per_cm3": {"300 K": 4e+18, "600 K": 3e+19, "900 K": 1e+20}, "seebeck_coefficient_at_that_power_factor_microvolt_per_K": {"300 K": -133, "600 K": -101, "900 K": -100}}, "gap_of_these_bands_eV": 0.91}, "ground_state": {"method": "r²SCAN+rVV10", "program": "dft", "energy_above_hull_meV_per_atom": 70, "magnetic_order": "none"}, "notes_on_the_results": {"notes": ["The bands are r²SCAN's, corrected by a fit to HSE06's own levels at 37 k-points. Near the edges the fit misses a point that is left out of it by about 2 meV, on average.", "The bands have a gap of 0.91 eV, against a gap of 0.45 eV in r²SCAN with spin–orbit coupling. HSE06 was made self-consistent on a thin k-mesh, which can widen a narrow gap by about 0.05 eV.", "Within 0.3 eV of their bottom, the conduction bands have minima at Γ (one valley).", "The undoped values hang on the gap, and the coefficient above all on the assumption that electrons and holes have the same relaxation time. At 600 K they hold only for a perfect crystal, since a real one's defects can outnumber so few carriers. At 300 K the gap is too wide for the sums to give them.", "A null Seebeck coefficient at one doping is where the Fermi level would lie over 0.5 eV beyond the gap, which wasn't calculated.", "The highest power factor is sought among the dopings of 10¹⁷ to 10²¹ per cm³ that give the coefficient the carriers' own sign, and leave the Fermi level within 0.5 eV of the gap. At 300, 600 and 900 K it is still rising at one of those limits. At 300, 600 and 900 K its coefficient is under 100 μV/K in size, so the carriers' own conduction of heat would leave a poor thermoelectric."]}, "run_times": {"this_property": ["r²SCAN single point, 2 runs (8 atoms): 12 s (45 k-points) and 18 s (180 k-points) on 4 vCPUs (AMD EPYC).", "r²SCAN single point with band energies (8 atoms, 96 k-points, bands at 115 k-points): 15 s on 16 vCPUs (AMD EPYC).", "r²SCAN single point with band energies (8 atoms, 96 k-points, bands at 8 k-points): 12 s on 4 vCPUs (AMD EPYC).", "r²SCAN+SOC single point with band energies, 8 runs (8 atoms, 96 k-points): from 15 s (bands at 7 k-points) to 43 s (bands at 103 k-points) on 16 vCPUs (AMD EPYC), summing to 3.8 min.", "Gaussian-process model of a hybrid's correction to the bands, 3 runs: 1 s each on 4 vCPUs (AMD EPYC), summing to 3 s.", "HSE06+SOC single point with band energies, 2 runs (8 atoms, 16 k-points, light settings): 2.0 min (bands at 12 k-points) and 2.4 min (bands at 18 k-points) on 16 vCPUs (AMD EPYC).", "BoltzTraP2, band interpolation and Boltzmann transport (8 atoms, 10 bands, 320 irreducible k-points): 14 s on 4 vCPUs (AMD EPYC).", "BoltzTraP2, band interpolation and search for valleys (8 atoms, 10 bands, 320 irreducible k-points): 10 s on 4 vCPUs (AMD EPYC).", "Together these used 2.3 vCPU-hours."]}}